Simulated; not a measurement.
{"formula": "Cu2Pt(NH3)2(CN)6", "space_group": "P-3m1", "property": "a calculation that gave no result", "of": {"calculation": "the peeling of one layer"}, "method": {"name": "the peeling of one layer, for the crystal as relaxed in r²SCAN+rVV10", "program": "The DFT code for the ground state"}, "notes": ["The remaining notes are on the crystal's structure and ground state.", "The gap in r²SCAN+rVV10 is typically 20 to 30% too narrow, by our tests."], "caution": "The crystal's structure or ground state is in some doubt; see the notes after the results.", "structure": {"cell": {"a": 7.713, "c": 5.727}, "sites": [["Cu", "2d", "1/3", "2/3", 0.4195], ["Pt", "1a", 0, 0, 0], ["C", "6i", 0.1242, 0.8758, 0.1979], ["N", "2d", "1/3", "2/3", 0.7777], ["N", "6i", 0.1992, 0.8008, 0.2988], ["H", "6i", 0.4035, 0.5965, 0.8458]], "relaxed_in": "r²SCAN+rVV10", "starting_structure": "a calculated one from the Materials Cloud three-dimensional crystals database, as copied in the data set Massive Atomic Diversity"}, "ground_state": {"method": "r²SCAN+rVV10", "program": "dft", "energy_above_hull_meV_per_atom": 263, "magnetic_order": "none"}, "notes_on_the_results": {"notes": ["It stopped with an error.", "The remaining notes are on the crystal's structure and ground state.", "The crystal's relaxation moved far from the starting structure."]}, "run_times": {"this_calculation": ["r²SCAN+rVV10 single point, 3 runs (23 atoms): from 9 s (45 k-points) to 16 s (9 k-points, cell with vacuum) on 4 vCPUs (AMD EPYC), summing to 36 s.", "r²SCAN+rVV10 single point (23 atoms, 45 k-points): 6 s on 16 vCPUs (AMD EPYC).", "r²SCAN+rVV10 relaxation in a fixed cell, 3 runs (23 atoms, 9 k-points, cell with vacuum): from 11 s (6 steps) to 14 s (5 steps) on 16 vCPUs (AMD EPYC), summing to 36 s.", "r²SCAN+rVV10 single point, stopped by an error, 3 runs (23 atoms, 45 k-points): 21 to 64 s each on 16 vCPUs (AMD EPYC), summing to 2.0 min.", "Together these used 46 vCPU-minutes."]}}